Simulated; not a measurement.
{"formula": "RbBiCu2F8", "space_group": "I422", "property": "orbital make-up of the electronic states", "method": {"name": "r²SCAN+U (U = 3 eV on Cu), with Löwdin's projections of the states", "program": "our DFT code", "known_error": "In our tests on eleven compounds of Cr to Ni, VASP's U, which acts on other orbitals than our DFT code's, gave the d states 1 to 9 points more of the valence edge, in one made the lowest empty state another band's, and moved the d states' centre up by up to 0.4 eV and the anion's p down by up to 0.6 in the five where those were compared, while another choice of orbitals often changes a share by 10 to 60% of itself."}, "notes": ["Our DFT code projects the states on free atoms' orbitals, made orthogonal by Löwdin's method, and our own script averages over energy, so counts and shares are approximate.", "A shell's centre is the mean energy of the middle 80% of its filled states, over all its element's atoms, and its marks are the means around their 10% and 90% points. Its count includes its share of the bonds, so a formally empty shell has one too.", "What a shell has below the lowest energy that is counted, as in the 2s bands of N, O and F, is left out, so its count can be short.", "Energies are from the valence-band top, and states are counted down to −12 eV, or −17 for Rb 4p and Bi 6s. A shell may have gaps between its marks, so its centre is a mean and needn't be a level. Weight in a distant band can pull a mark far out, and the centre too.", "The U lowers the filled states of the shell that it acts on and raises the empty ones, so these figures depend on its size.", "The shares of the highest filled and the lowest empty state are means over any states that are degenerate with them. Those within 0.3 eV can differ, since a flatter band nearby can outweigh that state.", "The rest of the states lies in shells that aren't named, such as most elements' outer s, or in no orbital, as between the atoms. Most metals' empty p shells aren't projected on, so their neighbours' counts and shares take in part of that weight.", "These states are calculated without spin–orbit coupling, which would split Bi 6p and Rb 4p.", "The remaining notes are on the crystal's structure and ground state.", "In our tests on five chlorides and bromides, the gap in r²SCAN with a U was up to 1.5 eV too narrow. We have tested no fluoride, whose gap may be several eV too narrow.", "With spin–orbit coupling a gap in r²SCAN+U is usually too narrow, so it needn't be nearer the real one than the gap without.", "r²SCAN+U can choose the wrong magnetic order, or give one to a crystal that really has none.", "Where Cu is beyond divalent, the gap and the moments can be false: r²SCAN with a U gave both to LaCuO₃, whose films are paramagnetic metals (Wang et al., arXiv:2504.07369, 2025)."], "caution": "The crystal's structure or ground state is in some doubt; see the notes after the results.", "structure": {"cell": {"a": 5.863, "c": 10.441}, "sites": [["Rb", "2a", 0, 0, 0], ["Bi", "2b", 0, 0, 0.5], ["Cu", "4d", 0, 0.5, 0.25], ["F", "16k", 0.1346, 0.3069, 0.626]], "relaxed_in": "r²SCAN+U (U = 3 eV on Cu)", "starting_structure": "a calculated one, made by putting other elements into a structure from the Materials Project or the Crystallography Open Database and relaxing it with the learned potential PET-OMat"}, "values": {"filled_shells": {"Rb 4p": {"electrons_per_atom": 6.0, "centre_eV": -7.18, "lower_mark_eV": -7.2, "upper_mark_eV": -6.1}, "Bi 6s": {"electrons_per_atom": 1.9, "centre_eV": -6.97, "lower_mark_eV": -8.8, "upper_mark_eV": -0.2}, "Bi 6p": {"electrons_per_atom": 0.9, "centre_eV": -3.98, "lower_mark_eV": -5.3, "upper_mark_eV": -2.0}, "Cu 3d": {"electrons_per_atom": 9.1, "centre_eV": -2.74, "lower_mark_eV": -4.9, "upper_mark_eV": -1.0}, "F 2p": {"electrons_per_atom": 5.7, "centre_eV": -2.51, "lower_mark_eV": -4.6, "upper_mark_eV": -1.1}}, "shares_within_0.3_eV_of_the_valence_band_top_percent": {"F 2p": 67, "Bi 6s": 15, "Cu 3d": 15, "the rest": 3}, "shares_within_0.3_eV_of_the_conduction_band_bottom_percent": {"Cu 3d": 75, "F 2p": 19, "Bi 6p": 2, "the rest": 4}, "shares_of_the_highest_filled_state_percent": {"F 2p": 66, "Cu 3d": 18, "Bi 6s": 14, "the rest": 1}, "shares_of_the_lowest_empty_state_percent": {"Cu 3d": 76, "F 2p": 17, "Bi 6p": 4, "the rest": 4}}, "ground_state": {"method": "r²SCAN+U", "program": "our DFT code", "energy_above_hull_meV_per_atom": 33, "magnetic_order": "antiferromagnetic"}, "notes_on_the_results": {"notes": ["The highest energy at which Rb 4p holds most of the states is −7.14 eV, and the next band begins 1.20 eV above that.", "The remaining notes are on the crystal's structure and ground state.", "The electrons with a U may settle in several states, and this is the lowest that a search found in this cell."]}, "run_times": {"this_property": ["Our DFT code, r²SCAN+U single point with density of states (24 atoms, 75 k-points, 600-point k-mesh for the density of states, spin-polarised): 2.6 min on 16 vCPUs (Intel Xeon)."]}}